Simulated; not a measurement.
{"formula": "Er12Re5C15", "space_group": "P-62m", "property": "electric field gradients and quadrupole couplings", "method": {"name": "r²SCAN", "program": "our DFT code", "known_error": "In our tests on 74 crystals, none a known magnet or with a U, 83 quadrupole couplings lay typically 10% from the measured ones, but small ones can be far off, and in four salts with nearly degenerate d orbitals Fe's Mössbauer splittings were mostly 1.6 to 3 times too large."}, "notes": ["The gradients are for atoms at rest. Vzz is the tensor's principal value of largest size. A coupling is the size of eQVzz/h, for the isotope's tabulated quadrupole moment Q (Stone, IAEA, INDC(NDS)-0833, 2021). A site's number counts its element's sites in the structure's order. The gradients are calculated with harder PAW data than usual, which can change the gradients at elements other than Re by about a tenth.", "Spin–orbit coupling is left out, which can move the gradients at and beside Re. In our tests it moved some heavy elements' by next to nothing, and Bi's in Bi₂Se₃ by over half.", "The gradients are those of the magnetic state, whose order, uneven filling of the orbitals or slight distortion can give a site a gradient or an asymmetry that the structure's symmetry forbids. Where it makes a site's atoms differ, the largest is given. An NQR line leaves out the hyperfine field of that order, which would split it.", "In our tests on five metals of lanthanides with 4f in the core, each relaxed in both codes, our DFT code's and VASP's gradients at atoms other than the lanthanide and Pt differed by up to a quarter, and small ones and their asymmetries by more.", "Any hyperfine field from the 4f moments of Er is left out.", "The remaining notes are on the crystal's structure and ground state.", "Er is calculated as trivalent, with its 4f electrons held in the core, so their moment and levels are left out. Its PAW file is pslibrary's, regenerated with an added f projector that was set by agreement with VASP.", "The ground state's values with spin–orbit coupling are our DFT code's without it, plus the changes that VASP finds in r²SCAN, since our DFT code can't add it with our PAW files that hold 4f electrons in the core."], "caution": "The crystal's structure or ground state is in some doubt; see the notes after the results.", "structure": {"cell": {"a": 10.626, "c": 5.017}, "sites": [["Er", "3f", 0.2061, 0, 0], ["Er", "3f", 0.5724, 0, 0], ["Er", "6k", 0.1865, 0.4558, 0.5], ["Re", "2c", "1/3", "2/3", 0], ["Re", "3g", 0.8461, 0, 0.5], ["C", "3g", 0.215, 0, 0.5], ["C", "3g", 0.5384, 0, 0.5], ["C", "3g", 0.6657, 0, 0.5], ["C", "6j", 0.1896, 0.4678, 0]], "relaxed_in": "r²SCAN", "starting_structure": "a calculated one from the Materials Project"}, "values": {"sites": {"Er1": {"Vzz_1e21_V_per_m2": null}, "Er2": {"Vzz_1e21_V_per_m2": null}, "Er3": {"Vzz_1e21_V_per_m2": null}, "Re1": {"Vzz_1e21_V_per_m2": 55.8, "asymmetry": 0.0, "Vzz_axis": "along c", "isotope": "187Re", "quadrupole_coupling_size_MHz": 2618, "highest_NQR_line_MHz": 785}, "Re2": {"Vzz_1e21_V_per_m2": 78.0, "asymmetry": 0.24, "Vzz_axis": "along c", "isotope": "187Re", "quadrupole_coupling_size_MHz": 3661, "highest_NQR_line_MHz": 1086}, "C1": {"Vzz_1e21_V_per_m2": 2.79, "asymmetry": 0.33}, "C2": {"Vzz_1e21_V_per_m2": -2.73, "asymmetry": 0.67}, "C3": {"Vzz_1e21_V_per_m2": -4.37, "asymmetry": 0.47}, "C4": {"Vzz_1e21_V_per_m2": -3.48, "asymmetry": 0.5}}}, "ground_state": {"method": "r²SCAN", "program": "our DFT code", "energy_above_hull_meV_per_atom": 31, "magnetic_order_without_4f_moments": "ferromagnetic", "kind_of_order_is_decided_in_this_method": false}, "notes_on_the_results": {"notes": ["In 10²¹ V/m², Vzz comes out as −15.5 (asymmetry 0.54) at Er1, +11.8 (asymmetry 0.60) at Er2 and +10.0 (asymmetry 0.41) at Er3. That isn't given as a value, since the 4f electrons are frozen as a round shell, which leaves out their own gradient.", "By Löwdin's projections, Re1's d orbitals hold 5.58 electrons, and dxy + dx²−y² − (dxz + dyz)/2 − dz² is −0.23, with z along the axis of Vzz; Re2's d orbitals hold 5.80 electrons, and dxy + dx²−y² − (dxz + dyz)/2 − dz² is −0.28, with z along the axis of Vzz. These counts move charge from anions to cations, so they compare only between sites with like neighbours, and to about 0.03 electron. A positive imbalance makes Vzz more positive, but uneven p orbitals, which aren't counted, often outweigh it.", "At C1, C2, C3 and C4, a coarser mesh of k-points may change the gradient by up to a quarter, or by 0.04 × 10²¹ V/m² where it is small.", "The remaining notes are on the crystal's structure and ground state.", "The magnetic order is undecided, since no order with opposed spins was tried. DFT often gives a metal weak moments, outside its 4f shells, that the real one lacks, so this one's may not be real. In the real crystal, ordered 4f spins can induce such weak moments, and set their order."]}, "run_times": {"this_property": ["Our DFT code, r²SCAN single point with electric field gradients, 2 runs (32 atoms, spin-polarised, 800 eV cutoff): 2.4 min (128 k-points) and 4.5 min (250 k-points) on 16 vCPUs (AMD EPYC).", "Our DFT code, r²SCAN single point (32 atoms, 250 k-points, spin-polarised): 2.1 min on 16 vCPUs (AMD EPYC).", "Together these used 2.4 vCPU-hours."]}}